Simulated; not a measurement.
{"formula": "Na9Co2O7", "space_group": "Pca2_1", "property": "orbital make-up of the electronic states", "method": {"name": "r²SCAN+U (U = 2.3 eV on Co), with Löwdin's projections of the states", "program": "our DFT code", "known_error": "In our tests on eleven compounds of Cr to Ni, VASP's U, which acts on other orbitals than our DFT code's, gave the d states 1 to 9 points more of the valence edge, in one made the lowest empty state another band's, and moved the d states' centre up by up to 0.4 eV and the anion's p down by up to 0.6 in the five where those were compared, while another choice of orbitals often changes a share by 10 to 60% of itself."}, "notes": ["Our DFT code projects the states on free atoms' orbitals, made orthogonal by Löwdin's method, and our own script averages over energy, so counts and shares are approximate.", "A shell's centre is the mean energy of the middle 80% of its filled states, over all its element's atoms, and its marks are the means around their 10% and 90% points. Its count includes its share of the bonds, so a formally empty shell has one too.", "What a shell has below the lowest energy that is counted, as in the 2s bands of N, O and F, is left out, so its count can be short.", "Energies are from the valence-band top, and states are counted down to −12 eV. A shell may have gaps between its marks, so its centre is a mean and needn't be a level. Weight in a distant band can pull a mark far out, and the centre too.", "The U lowers the filled states of the shell that it acts on and raises the empty ones, so these figures depend on its size.", "The shares of the highest filled and the lowest empty state are means over any states that are degenerate with them. Those within 0.3 eV can differ, since a flatter band nearby can outweigh that state.", "The rest of the states lies in shells that aren't named, such as most elements' outer s, or in no orbital, as between the atoms. Most metals' empty p shells aren't projected on, so their neighbours' counts and shares take in part of that weight.", "The remaining notes are on the crystal's structure and ground state.", "In our tests on oxides, the gap in r²SCAN with a U missed measured ones by 0.5 eV on average, and was about as often too wide as too narrow.", "r²SCAN+U can choose the wrong magnetic order, or give one to a crystal that really has none."], "caution": "The crystal's structure or ground state is in some doubt; see the notes after the results.", "values": {"filled_shells": {"Co 3d": {"electrons_per_atom": 7.0, "centre_eV": -3.73, "lower_mark_eV": -6.1, "upper_mark_eV": -0.5}, "O 2p": {"electrons_per_atom": 5.3, "centre_eV": -2.21, "lower_mark_eV": -3.9, "upper_mark_eV": -0.7}}, "shares_within_0.3_eV_of_the_valence_band_top_percent": {"O 2p": 56, "Co 3d": 40, "the rest": 4}, "shares_within_0.3_eV_of_the_conduction_band_bottom_percent": {"Co 3d": 78, "O 2p": 19, "the rest": 4}, "shares_of_the_highest_filled_state_percent": {"O 2p": 52, "Co 3d": 46, "the rest": 2}, "shares_of_the_lowest_empty_state_percent": {"Co 3d": 78, "O 2p": 17, "the rest": 5}}, "structure": {"cell": {"a": 9.389, "b": 9.787, "c": 10.255}, "sites": [["Na", "4a", 0.0131, 0.2416, 0], ["Na", "4a", 0.0158, 0.6626, 0.252], ["Na", "4a", 0.0746, 0.1685, 0.2633], ["Na", "4a", 0.0749, 0.5467, 0.9851], ["Na", "4a", 0.0904, 0.0146, 0.5363], ["Na", "4a", 0.151, 0.0554, 0.837], ["Na", "4a", 0.1575, 0.6071, 0.6483], ["Na", "4a", 0.2149, 0.274, 0.5704], ["Na", "4a", 0.2205, 0.786, 0.9031], ["Co", "4a", 0.1586, 0.8973, 0.1596], ["Co", "4a", 0.189, 0.4355, 0.3239], ["O", "4a", 0.0401, 0.7779, 0.0585], ["O", "4a", 0.0898, 0.4178, 0.1635], ["O", "4a", 0.0956, 0.9224, 0.3321], ["O", "4a", 0.1546, 0.8362, 0.6855], ["O", "4a", 0.1571, 0.5836, 0.4263], ["O", "4a", 0.1632, 0.0629, 0.0692], ["O", "4a", 0.1996, 0.2831, 0.841]], "relaxed_in": "r²SCAN+U (U = 2.3 eV on Co)", "starting_structure": "a measured one from the Crystallography Open Database"}, "ground_state": {"method": "r²SCAN+U", "program": "our DFT code", "energy_above_hull_meV_per_atom": 9, "magnetic_order": "antiferromagnetic"}, "notes_on_the_results": {"notes": ["The remaining notes are on the crystal's structure and ground state.", "The electrons with a U may settle in several states, and this is the lowest that a search found in this cell."]}, "run_times": {"this_property": ["Our DFT code, r²SCAN+U single point with density of states (72 atoms, 3×3×3 k-mesh, 6×6×6 k-mesh for the density of states, spin-polarised): 19 min on 16 vCPUs (AMD EPYC)."]}}